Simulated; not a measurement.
{"formula": "MnScInTe3", "space_group": "Pnma", "property": "Bader charges", "method": {"name": "r²SCAN+rVV10, with Bader's analysis of the density", "program": "our DFT code", "known_error": "In our tests on over 100 crystals, our DFT code's and VASP's mean charges of an element differed by 0.01 e in the median, and by about 0.3 e at most, in perchlorates, where our DFT code's match a calculation with all the electrons."}, "notes": ["Sites are numbered by element in the order of the structure's list, and are given only where an element's atoms differ by 0.05 e or more.", "A Bader charge is not an oxidation state: in a salt it's usually smaller, and in an alloy it also counts how the atoms share the space.", "Our own script averages the atoms' charges, and gives any maximum of the density on a bond between two like atoms of a non-metal or metalloid to those atoms.", "The values leave out spin–orbit coupling.", "The remaining notes are on the crystal's structure and ground state.", "Without a U, the gap in r²SCAN+rVV10 of a compound with moments on an open d shell can be several times too narrow.", "r²SCAN+rVV10 can choose the wrong magnetic order, or give one to a crystal that really has none."], "values": {"mean_charges_e": {"Mn": 0.86, "Sc": 1.68, "In": 0.58, "Te": -1.04}, "charges_of_unlike_sites_e": {"Te1": -0.97, "Te2": -1.06, "Te3": -1.09}, "mean_basin_volumes_Å3": {"Mn": 15.1, "Sc": 12.0, "In": 29.2, "Te": 41.2}}, "structure": {"cell": {"a": 14.909, "b": 4.231, "c": 11.41}, "sites": [["Mn", "4c", 0.022, 0.25, 0.094], ["Sc", "4c", 0.4761, 0.25, 0.8461], ["In", "4c", 0.2613, 0.25, 0.5452], ["Te", "4c", 0.0915, 0.25, 0.8748], ["Te", "4c", 0.1469, 0.25, 0.2648], ["Te", "4c", 0.3997, 0.25, 0.0764]], "relaxed_in": "r²SCAN+rVV10", "starting_structure": "a calculated one from the Open Quantum Materials Database"}, "ground_state": {"method": "r²SCAN+rVV10", "program": "our DFT code", "energy_above_hull_meV_per_atom": 39, "magnetic_order": "antiferromagnetic"}, "run_times": {"this_property": ["Our DFT code, r²SCAN+rVV10 single point with Bader charges (24 atoms, 60 k-points, spin-polarised): 3.0 min on 16 vCPUs (Intel Xeon)."]}}